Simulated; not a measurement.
{"formula": "CuC4N2H4Cl2", "space_group": "C2/m", "property": "lattice thermal conductivity", "of": {"temperature_K": 600}, "method": {"name": "the phonons' Boltzmann equation with three-phonon, four-phonon and isotope scattering but none by spins, and wave-like tunnelling between branches, on forces from r²SCAN+rVV10", "program": "The DFT code, phono3py 4.13 and FourPhonon 1.3, with our own scripts for the force constants", "known_error": "In our tests near 300 K, some in PBEsol, crystals that were too anharmonic for this method or had imaginary modes came out at 0.3 to 4 times the measured value."}, "notes": ["Wavevectors q are in the reciprocal axes of the conventional cell.", "The remaining notes are on the crystal's structure and ground state.", "r²SCAN binds monovalent Cu in halides too weakly against divalent Cu and the metal, by 0.3 to 0.5 eV for each Cu atom in our tests against measurement. So it makes the real CuCl, CuBr and CuI unstable, and halides with less Cu too stable.", "Without a U, the gap in r²SCAN+rVV10 of a compound with moments on an open d shell can be several times too narrow.", "r²SCAN+rVV10 can choose the wrong magnetic order, or give one to a crystal that really has none."], "caution": "Some of these results are doubtful; see the notes after them.", "structure": {"cell": {"a": 11.844, "b": 6.785, "c": 3.653, "beta": 96.85}, "sites": [["Cu", "2a", 0, 0, 0], ["C", "8j", 0.0922, 0.3979, 0.9353], ["N", "4g", 0, 0.2964, 0], ["H", "8j", 0.1664, 0.316, 0.8782], ["Cl", "4i", 0.1523, 0, 0.4487]], "relaxed_in": "r²SCAN+rVV10", "starting_structure": "a measured one from the Crystallography Open Database"}, "values": {"conductivity_W_per_m_K": null}, "ground_state": {"method": "r²SCAN+rVV10", "program": "dft", "energy_above_hull_meV_per_atom": 218, "magnetic_order": "antiferromagnetic"}, "notes_on_the_results": {"notes": ["The conductivity isn't settled, since the calculation gives its phonons a mean width of 18.4% of their frequencies, counting none as over 100%, which is too wide for the method, whose limit is 8%. That width may be the method's error, since the crystal has stiff bonds, with phonons up to 3229 cm⁻¹, and where such bonds swing, as in a molecular ion, this method can overstate four-phonon scattering. Without four-phonon scattering, whose calculated rates are unsure once they are so high, the mean width would be 2.6%. The fitted force constants give no imaginary phonon.", "Much of the heat would pass by tunnelling between modes, which this method overestimates in a crystal of weakly bound layers, chains or molecules. The solution itself came to 1.58 W/(m K), as a mean over directions. That and the figures below may be far off, and count as no values. In our tests, crystals that were too anharmonic mostly came out at 0.4 to 0.9 times their measured conductivities, but CuI at 4 times. The force constants were fitted to the forces in 54 randomly displaced supercells, with Born charges found by perturbation theory with PBEsol+U, on the crystal as relaxed in that, with a U of 7 eV on Cu.", "By direction, the solution came to 1.68 W/(m K) along a, 2.36 along b and 0.81 along c, and its principal values are 0.61, 1.79 and 2.36. The lowest lies 18° from the normal to a and b. Across weak bonds the value is the least sure: in three layered crystals, other random supercells moved it by 11 to 24%, and the ratio of the best direction to the worst by up to 37%.", "The forces are those of the antiferromagnetic state that was calculated, at 0 K. Its spins then have less symmetry than the crystal, so the fit averages the force constants over their domains, and misses the harmonic forces by 0.4%. Heat that the spins carry is left out, and so is their scattering of phonons. That scattering would lower the lattice's part, above all where the spins are disordered. In our test at 300 K, MnF₂, MnO and MnTe, and NiO and Fe₂O₃ with a U, came out at 0.7 to 1.4 times their measured conductivities, but Cr₂O₃ at 3.4 times.", "The heat capacity is 2.55 MJ/(m³ K). In displacements as large as classical thermal motion's, the cubic forces are 17% of the harmonic ones. The strongest bonds set that figure, which says little of a loosely held atom. Over all the modes, most of which carry little heat, the phonons' widths are on average 18.4% of their frequencies, and would be 2.6% without four-phonon scattering. Four-phonon collisions make 38% of the scattering of those that carry the heat.", "Half of the heat is carried by phonons below 59 cm⁻¹, and nine tenths below 229, in a spectrum that reaches 3229 and whose widest gap runs from 1624 to 3217. Half is carried by free paths of over 5.0 nm, in modes that hold 0.90% of the heat capacity. Half is carried by phonons that are faster than 2.3 km/s, and half by those that live longer than 1.3 ps. These medians follow whichever modes still carry the heat, so more scattering can raise them. Those figures are of the mean over directions. In the worst one, half of the heat is carried by modes that hold 0.45% of the heat capacity, and the carriers' velocities have a median component that way of 1.6 km/s, and their lifetimes a median of 2.3 ps. In the best, those are 0.53%, 2.4 km/s and 1.1 ps.", "By frequency, in steps of 50 cm⁻¹ from zero, the shares of the heat are 37, 37, 6, 8, 4 and 5%, with 2% above 300. By branch, counted from the lowest at each wavevector, the first 6 carry 17, 28, 30, 1, 1 and 1%, and the other 33 together 22%.", "These are the 8 modes with the largest shares of the heat on this mesh of 546 wavevectors, each with its number of equivalent wavevectors, its frequency, speed and lifetime, and their joint share: branch 3 at q = (0, 1/7, 1/13), ×4, 58 cm⁻¹, 7.0 km/s, 2.2 ps, 4.7%; branch 3 at q = (0, 1/7, 0), ×2, 56 cm⁻¹, 7.7 km/s, 3.0 ps, 4.2%; branch 1 at q = (0, 1/7, 0), ×2, 14 cm⁻¹, 2.1 km/s, 30 ps, 3.2%; branch 3 at q = (0, 0, 1/13), ×2, 26 cm⁻¹, 3.6 km/s, 9.7 ps, 3.0%; branch 3 at q = (1/3, 1/7, 0), ×4, 60 cm⁻¹, 7.0 km/s, 1.1 ps, 2.8%; branch 3 at q = (1/3, 1/7, −1/13), ×4, 63 cm⁻¹, 6.5 km/s, 1.3 ps, 2.5%; branch 2 at q = (1/3, 0, 0), ×2, 19 cm⁻¹, 2.0 km/s, 17 ps, 2.2%; branch 2 at q = (0, 0, 1/13), ×2, 16 cm⁻¹, 2.3 km/s, 18 ps, 2.2%. The modes nearest Γ also stand for the longer waves that the mesh misses, so their shares, and those of the lowest frequencies, depend on the mesh. The four-phonon rates are sampled at random, so the lifetime and share of a mode that is scattered mostly that way can be far off.", "It would be 49% higher without four-phonon scattering, 1% higher with one isotope of each element, and 1% lower by relaxation times, which treat every collision as resisting the flow. Tunnelling between modes gives 55% of it, or 0.87 W/(m K), which is left out of the shares of the heat above. Our own correction for the longest sound waves, which phono3py's mesh samples poorly, gives 6% of the conductivity. In grains of 100 nm, whose walls scatter every phonon, it is 1.52 W/(m K), or 96% as much. That includes 0.87 W/(m K) of tunnelling, which was calculated again with the walls' scattering added to the modes' widths. Of the heat in those grains, tunnelling aside, half is carried below 61 cm⁻¹ and nine tenths below 236, and the lowest three branches carry 71%. With tunnelling, the conductivity within such a grain is 1.65 W/(m K) along a, 2.24 along b and 0.75 along c. Tunnelling isn't calculated again for the mean values without four-phonon scattering and with one isotope of each element, but is held at 0.87 W/(m K).", "By the fitted force constants, the lowest optical mode at Γ is 93 cm⁻¹, with 56% of its kinetic energy on Cl and 40% on Cu; and the lowest mode of the waves that double the cell, at the zone-boundary point q = (1, 0, 0), is 34 cm⁻¹, moving the atoms mostly along c, with 40% of its kinetic energy on Cu, 24% on Cl, 21% on C and 13% on N. Under 40 cm⁻¹ the fit can be off by tens of cm⁻¹, and can hide a weak instability. A mode can be low because its atoms are heavy, so these shares needn't show which atom is held most loosely.", "At 600 K its phonons are strongly damped. Heat then also shifts their frequencies, which is left out, and can change the value by a third or more. The widths and the four-phonon share may be too high, and the conductivity too low, since the crystal has stiff bonds, with phonons up to 3229 cm⁻¹, and where such bonds swing, as in a molecular ion, this method can overstate four-phonon scattering. Hydrogen's zero-point motion is large, and its effect on the force constants is left out. In our test, r²SCAN gave LiH 1.5 times its measured conductivity, and NaH 3 times a pressed pellet's.", "A separate calculation of its harmonic spectrum, by frozen waves, found no imaginary mode at its own wavevectors."]}, "run_times": {"this_property": ["Drawing of randomly displaced supercells: 2 s on 4 vCPUs (Intel Xeon).", "r²SCAN+rVV10 single point, 39 runs (spin-polarised): from 21 s (104 atoms, 9 k-points) to 75 s (130 atoms, 6 k-points) on 16 vCPUs, summing to 25 min.", "r²SCAN+rVV10 single point, 7 runs (spin-polarised): from 3 s (104 atoms, 2×2×2 k-mesh) to 5 s (130 atoms, 12 k-points) on one H100 GPU, summing to 28 s.", "r²SCAN+rVV10 single point, 12 runs (spin-polarised): from 50 s to 2.5 min (both of those: 104 atoms, 6 k-points) on 4 vCPUs, summing to 15 min.", "PBEsol+U single point, 2 runs (26 atoms, 36 k-points, spin-polarised): 15 to 17 s each on 4 vCPUs (Intel Xeon).", "PBEsol+U search for the lowest filling of the orbitals (26 atoms, 12 k-points, spin-polarised, light settings): 4 s on 4 vCPUs (AMD EPYC 9R05).", "PBEsol+U relaxation, 2 runs (26 atoms, 36 k-points, spin-polarised): 56 s (2 steps) and 78 s (13 steps) on 4 vCPUs (Intel Xeon).", "PBEsol+U relaxation (26 atoms, 144 k-points, spin-polarised, 2 steps): 14 s on 16 vCPUs (AMD EPYC).", "PBEsol+U single point with band energies, 2 runs (26 atoms, 144 k-points, spin-polarised): 13 s (bands at 30 k-points) and 24 s (bands at 156 k-points) on 16 vCPUs (AMD EPYC).", "PBEsol+U single point with band energies (26 atoms, 144 k-points, bands at 60 k-points, spin-polarised): 4 s on one H100 GPU.", "PBEsol+U DFPT permittivity and Born charges with their ground state (26 atoms, 80 k-points, 96-point k-mesh for the field's response in a reduced basis, spin-polarised): 2.3 min on 16 vCPUs (AMD EPYC).", "phono3py and FourPhonon, phonon Boltzmann transport with three-phonon scattering and randomly sampled four-phonon processes, after a fit of force constants to given forces (13 atoms, 546 three-phonon q-points): 4.2 min on 16 vCPUs (AMD EPYC).", "Together these used 9.8 vCPU-hours and 31 s of an H100."]}}